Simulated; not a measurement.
{"formula": "W3Te2Se4", "space_group": "P3m1", "property": "spontaneous polarisation and its reversal", "method": {"name": "r²SCAN+rVV10, with a search for a non-polar structure from which the Berry phase could be followed, at 0 K", "program": "The DFT code, with our own scripts for that search", "known_error": "In our tests on eight crystals a second program repeated the reference's energy within about 4 meV per atom, but those references all had sound paths to their crystals, and lay less than 200 meV per atom above them."}, "notes": ["The reference was relaxed with its symmetry held, and is given with its own axes, origin and order of sites.", "References were sought only in the crystal's primitive cell. An antipolar order that needs a larger cell wasn't tried, and could lie far lower, even below the crystal.", "The values leave out spin–orbit coupling.", "The remaining notes are on the crystal's structure and ground state.", "Without spin–orbit coupling, a narrow gap in r²SCAN+rVV10 of a compound of Sb, Te, Hg or Tl can be too wide as well as too narrow.", "With spin–orbit coupling a gap in r²SCAN+rVV10 is usually too narrow, so it needn't be nearer the real one than the gap without."], "structure": {"cell": {"a": 3.373, "c": 20.928}, "sites": [["W", "1a", 0, 0, 0], ["W", "1a", 0, 0, 0.3598], ["W", "1b", "1/3", "2/3", 0.6708], ["Te", "1b", "1/3", "2/3", 0.0892], ["Te", "1b", "1/3", "2/3", 0.9108], ["Se", "1a", 0, 0, 0.5925], ["Se", "1a", 0, 0, 0.7492], ["Se", "1b", "1/3", "2/3", 0.2814], ["Se", "1b", "1/3", "2/3", 0.4381]], "relaxed_in": "r²SCAN+rVV10", "starting_structure": "a calculated one from the Alexandria database"}, "values": {"spontaneous_polarisation_μC_per_cm2": null, "switching_barrier_upper_bound_meV_per_atom": null, "polar_well_depth_upper_bound_meV_per_atom": 44.9, "ideal_switching_field_upper_bound_MV_per_cm": null, "reference_energy_above_the_crystal_meV_per_atom": 44.9, "reference_structure": {"space_group": "R-3m", "cell": {"a": 3.355, "c": 61.106}, "sites": [["W", "3a", 0, 0, 0], ["W", "6c", 0, 0, 0.2201], ["Te", "6c", 0, 0, 0.3021], ["Se", "6c", 0, 0, 0.0863], ["Se", "6c", 0, 0, 0.1402]]}}, "ground_state": {"method": "r²SCAN+rVV10", "program": "dft", "energy_above_hull_meV_per_atom": 50, "magnetic_order": "none"}, "notes_on_the_results": {"notes": ["No polarisation or barrier is given. The reference is a non-polar structure halfway to the reversed crystal, but it has no gap, or one under 0.15 eV, in r²SCAN+rVV10 (whose gaps are usually too narrow). Each atom is taken straight to a nearby place of its kind in the reversed copy, so routes on which a group turns far, and most on which layers slide, aren't tried."]}, "run_times": {"this_property": ["r²SCAN+rVV10 relaxation, 4 runs (9 atoms): from 9 s (108 k-points, 5 steps) to 29 s (198 k-points, 6 steps) on 16 vCPUs, summing to 86 s."]}}